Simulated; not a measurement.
{"what": "the C 1s and Si 2p XPS lines at a defect", "defect": "a dangling bond on C, backed by three Si", "place": "0.9 Å into the 4H-SiC from interface 2, the C face, (000-1), of 4H-SiC under SiO₂", "stack": "SiO₂ on the polar faces of 4H-SiC", "series": ["XPS lines: the dangling bonds of one stack, in a stack of SiO₂ on the polar faces of 4H-SiC"], "model": "The clean cell has 282 atoms and is 11.1 × 11.1 Å in the plane. It repeats 15 Å of 4H-SiC and 11 Å of amorphous SiO₂, with no vacuum. In the plane the 4H-SiC has r²SCAN's lattice constant (a = 3.078 Å). The film is one small, fully bonded network of about 2.2 g/cm³, which stands in for the glass. Interface 1 has 11 Si–O bonds to the film, with one C adatom on three Si. Interface 2 has eight C–Si and three C–O bonds to the film. The cell is one of 48 networks that were annealed by switching bonds under a model of springs, with eight H atoms on chosen sorts of site. The learned potential PET-MAD relaxed the lowest, and r²SCAN chose among eight for a low energy, a clean gap, a small field in the channel and a usual density. The cell was aged until 47 anneals and pushes with PET-MAD proposed nothing that r²SCAN put 0.01 eV lower. r²SCAN then relaxed its atoms and its period. A real interface has many local structures, and this is only one.", "method": "XPS binding energies by ΔSCF in VASP 6.6.1, with plane waves to 420 eV and PAW potentials, in the screened hybrid HSE06, the meta-GGA r²SCAN and the GGA PBEsol, each self-consistent. A binding energy is the total energy with one core electron taken from one atom, less the ground state's, with the atoms held. The valence electrons relax about the hole. The hole is spherical and has no spin, and the other core electrons are frozen, so there are no multiplets, spin–orbit splittings, satellites or widths. The structures were relaxed beforehand in our DFT code's HSE06. The runs have the one k-point (¼, ¼, ¼). The electron leaves the cell, and the hole's periodic images are removed by this study's own solution of Komsa and Pasquarello's model, with the layers' calculated optical permittivities. That leaves a lone hole at its nearest interface, with the thick layer on each side going on for ever, and with any layer of under 8.5 Å between them as it is. No layer has free carriers. The defect has the lowest form that a search found near its site, from starts that were built by rule or proposed by learned potentials. It's named as it was built, and its bonds show what it became. Only a few of the added and near atoms have a hole. Most near ones were picked for a bond to an added atom or for the largest change of their potential in our DFT code, so they aren't typical. Each charge has the spin that a search for lower electronic states found in our DFT code, and keeps it with the hole. Of the charges that stayed at the defect, those given are up to three that HSE06 has lowest as the Fermi level crosses the gap of 4H-SiC, with the one at its top, and the neutral one of a bare O vacancy. None under −4 was tried, and those over +4 only for some impurities and added protons. The defect's own images are removed by that model too, with static permittivities, and its cell is lined up with the clean stack at the far atoms. The PAW files are C, H, O and Si_GW. VASP's warning from BRMIX comes once, as a charged cell's run starts from neutral atoms' densities, and is harmless there. Where mixing didn't settle, a run went on by direct minimisation, and any error from FEXCP is that first try's.", "known_errors": "Against measurements, this study's HSE06 values (r²SCAN's at metals) were off on average by 0.32 eV (28.4%) in 55 shifts of atoms at interfaces or defects (with the right sign in 50 of the 51 of 0.3 eV or more), 0.33 eV (12.1%) in 16 shifts between layers (with the right sign in 16 of the 16 of 0.3 eV or more) and 0.42 eV (42% of a typical shift of 1 eV) in 38 lines counted from another element's or from a metal's Fermi level. Our marks are 25% with nine right signs in ten for each of the first two groups, and 0.5 eV for the third. By those, the first misses. Without GeO₂'s values, whose miss led us to change Ge's PAW file, the first group was 0.29 eV (26.6%) off, and the first misses. 49 more measured values have no calculated one. A measured peak's assignment to a bonding is itself often inferred, and some were measured on another shell, as Ga's and Ge's 3d. Of the shifts in the first two groups, Si's 36 were 0.20 eV (10.8%) off. As a test of the frozen core, HSE06's shifts between gas molecules were set against all-electron ΔSCF in PySCF: C 1s was, on average over 6 shifts, 0.09 eV (2%) off, mostly too large; Si 2p was, on average over 5 shifts, 0.26 eV (12%) too large. In r²SCAN, a cell of twice the area moved six shifts in three clean stacks by up to 0.04 eV (4% of a shift of 1 eV), and a 4 × 4 mesh of k-points by up to 0.01. A shift between two layers includes this model's interface dipole. Its error can only be judged from the band offsets, which have the functional's own error too. In our DFT code's HSE06 its barrier for holes from 4H-SiC into amorphous SiO₂, at its (0001) face, is 0.64 eV (23%) under the median of 4 laboratories' measurements, which span 1.1 eV. Over this study's defects the size checks average 0.02, 0.03 and 0.07 eV at charges 0, ±1 and ±2 (about 9, 3 and 6% of the initial-state changes), though far-reaching forms have none. At ±3 and ±4, where few have one, the correction for the defect's images averages 0.4 eV (25%). No higher charge has one, so those are the least sure. ", "notes": ["An unpaired electron splits the lines of the atoms that it lies on, and the values are of the mean.", "No value is given where it wasn't run, as r²SCAN's hole had drawn electrons into an empty level. That is so in HSE06 for C9 in charge 0.", "No value is given where the hole pulls an empty level under the filled ones, and draws electrons into it, which sudden photoemission need not do. That is so in r²SCAN and PBEsol for C9 in charge 0."], "conventions": "A shift is positive where the binding energy is higher, and counts from a layer's mean line in the clean stack: C 1s and Si 2p from that of the 4H-SiC. A mean line is that of the layer's regular inner atoms, with their mean initial state and the mean screening of up to three of them. A shift's initial-state part is that of the core's Kohn–Sham level in the ground state, and its final-state part is the rest, which comes from how the hole is screened. Each binding energy is calculated as a difference from the same line in a gas, and put on an absolute scale by the measured C 1s at 290.91 eV in CH₄ (as given in Huang, J. Chem. Theory Comput., 20, 7990, 2024) and Si 2p at 107.3 eV in SiH₄ (as given in Ozaki, arXiv:1607.05544, 2016). A shift uses no measured value. The valence edge of 4H-SiC is its bulk's, at the layer's middle in the clean stack, in each functional's own bands, and a crystal's includes spin–orbit coupling. Its distance from this cell's last filled level is our DFT code's, with r²SCAN's for PBEsol. A measurement from the Fermi level is higher by that level's height over the edge. An IAO charge is an atom's charge in our DFT code's intrinsic atomic orbitals, in HSE06, without the hole. Atoms keep their numbers in the clean stack. A depth counts from the plane that divides two layers, which an interface's own atoms can lie on either side of. Interface 1 is the Si face, (0001), of 4H-SiC under SiO₂. Interface 2 is the C face, (000-1), of 4H-SiC under SiO₂. Added atoms follow the last. A change is an atom's binding energy with the defect, less its own in the clean stack. Places in Å count from the defect's centre, with z across the layers. A size check is what a cell of twice the area, relaxed again, would add to a line's initial-state part, going by the potential at that atom in our DFT code's HSE06. The values don't include it.", "mean_lines_of_the_clean_stack": [{"line": "Si 2p", "layer": "4H-SiC", "inner_atoms": 60, "of_which_a_hole_counts_in_the_mean": 1, "shift_eV": "the zero", "Si 2p binding energy from the valence edge of 4H-SiC, eV": {"HSE06": 99.22, "r²SCAN": 99.57, "PBEsol": 99.78}, "standard_deviation_of_their_initial_state_shifts_in_PBEsol_eV": 0.14, "slope_of_the_layer's_initial_state_shifts_along_z_in_PBEsol_eV_per_nm": -0.16, "part of the line that is screening by the other layers, in the continuum model, eV": 0.04}, {"line": "C 1s", "layer": "4H-SiC", "inner_atoms": 60, "of_which_a_hole_counts_in_the_mean": 1, "shift_eV": "the zero", "C 1s binding energy from the valence edge of 4H-SiC, eV": {"HSE06": 281.51, "r²SCAN": 281.81, "PBEsol": 282.26}, "standard_deviation_of_their_initial_state_shifts_in_PBEsol_eV": 0.1, "slope_of_the_layer's_initial_state_shifts_along_z_in_PBEsol_eV_per_nm": -0.16, "part of the line that is screening by the other layers, in the continuum model, eV": 0.04}, {"line": "Si 2p", "layer": "amorphous SiO₂", "inner_atoms": 13, "of_which_a_hole_counts_in_the_mean": 3, "shift_eV": {"HSE06": 2.51, "r²SCAN": 2.57, "PBEsol": 2.38}, "Si 2p binding energy from the valence edge of 4H-SiC, eV": {"HSE06": 101.73, "r²SCAN": 102.15, "PBEsol": 102.16}, "standard_deviation_of_their_initial_state_shifts_in_PBEsol_eV": 0.21, "slope_of_the_layer's_initial_state_shifts_along_z_in_PBEsol_eV_per_nm": 0.25, "part of the line that is screening by the other layers, in the continuum model, eV": -0.19}], "the_same_atoms_in_the_clean_stack": [{"atom": "C9", "place": "0.8 Å into the 4H-SiC from interface 2", "bonds_angstrom": {"H184": 1.094, "Si22": 1.859, "Si25": 1.861, "Si23": 1.865}, "iao_charge": -1.0, "C 1s shift, eV": {"HSE06": 0.17, "r²SCAN": 0.21, "PBEsol": 0.14}, "parts_of_PBEsol's_shift_eV": {"initial_state": -0.26, "final_state": 0.4}}, {"atom": "Si25", "place": "1.4 Å into the 4H-SiC from interface 2", "bonds_angstrom": {"C9": 1.861, "C40": 1.871, "C13": 1.896, "C14": 1.897}, "iao_charge": 1.05, "Si 2p shift, eV": {"HSE06": -0.01, "r²SCAN": -0.02, "PBEsol": -0.01}, "parts_of_PBEsol's_shift_eV": {"initial_state": -0.14, "final_state": 0.13}}], "with_the_defect": [{"charge": "0", "net_spin_moment_mu_B": 1, "hirshfeld_spins_in_dft's_HSE06": {"C9": 0.6}, "Fermi levels at which our DFT code's HSE06 has it lowest of the charges that stayed at the defect, in eV over the valence edge of 4H-SiC where that layer comes nearest, in a gap of 3.13 eV": [0.0, 1.86], "place": "0.9 Å into the 4H-SiC from interface 2", "atoms_with_a_hole": [{"atom": "C9", "which": "0.0 Å from the defect's centre", "place": "0.9 Å into the 4H-SiC from interface 2", "bonds_angstrom": {"Si22": 1.837, "Si23": 1.838, "Si25": 1.839}, "bond_angles_degrees": [113, 116, 117], "iao_charge": -0.82, "size_check_eV": 0.0}, {"atom": "Si25", "which": "1.8 Å from the defect's centre", "place": "1.4 Å into the 4H-SiC from interface 2", "bonds_angstrom": {"C9": 1.839, "C40": 1.881, "C13": 1.89, "C14": 1.894}, "iao_charge": 1.04, "Si 2p shift, eV": {"HSE06": -0.02, "r²SCAN": -0.05, "PBEsol": -0.11}, "parts_of_PBEsol's_shift_eV": {"initial_state": -0.17, "final_state": 0.06}, "change_eV": {"HSE06": -0.01, "r²SCAN": -0.03, "PBEsol": -0.1}, "parts_of_PBEsol's_change_eV": {"initial_state": -0.03, "final_state": -0.07}, "size_check_eV": 0.0}], "near_atoms_angstrom": {"C9": [0.0, 0.0, 0.0], "Si22": [-0.43, -1.73, 0.42], "Si23": [-1.3, 1.25, 0.36], "Si25": [1.73, 0.43, 0.45], "C38": [-1.3, 1.22, 2.27], "C37": [-0.43, -1.75, 2.31], "C40": [1.72, 0.47, 2.33], "C6": [0.94, -2.85, -0.2], "O258": [1.21, -2.35, -1.57], "C14": [2.17, 2.18, -0.13], "C7": [-2.96, 0.74, -0.43], "C5": [-2.09, -2.26, -0.29], "C10": [-0.87, 2.97, -0.22], "C13": [2.99, -0.84, -0.14], "O249": [-1.11, 1.47, -2.58], "Si56": [0.42, 1.7, 2.92], "Si50": [-1.71, -0.51, 2.91]}, "PBEsol's initial-state changes of the near atoms' lines, with no hole, eV": {"C9 1s": 0.47, "Si22 2p": -0.06, "Si23 2p": -0.06, "Si25 2p": -0.03, "C38 1s": 0.05, "C37 1s": 0.03, "C40 1s": 0.06, "C6 1s": -0.01, "O258 1s": -0.03, "C14 1s": 0.01, "C7 1s": -0.01, "C5 1s": 0.0, "C10 1s": -0.02, "C13 1s": -0.01, "O249 1s": -0.04, "Si56 2p": 0.0, "Si50 2p": 0.0}}, {"charge": "−1", "net_spin_moment_mu_B": 0, "Fermi levels at which our DFT code's HSE06 has it lowest of the charges that stayed at the defect, in eV over the valence edge of 4H-SiC where that layer comes nearest, in a gap of 3.13 eV": [1.87, 3.13], "place": "0.8 Å into the 4H-SiC from interface 2", "atoms_with_a_hole": [{"atom": "C9", "which": "0.0 Å from the defect's centre", "place": "0.8 Å into the 4H-SiC from interface 2", "bonds_angstrom": {"Si22": 1.785, "Si25": 1.786, "Si23": 1.789}, "bond_angles_degrees": [110, 112, 113], "iao_charge": -1.2, "C 1s shift, eV": {"HSE06": -2.24, "r²SCAN": -2.18, "PBEsol": -2.04}, "parts_of_PBEsol's_shift_eV": {"initial_state": -2.01, "final_state": -0.03}, "change_eV": {"HSE06": -2.4, "r²SCAN": -2.39, "PBEsol": -2.19}, "parts_of_PBEsol's_change_eV": {"initial_state": -1.75, "final_state": -0.44}, "size_check_eV": 0.01}, {"atom": "Si25", "which": "1.8 Å from the defect's centre", "place": "1.4 Å into the 4H-SiC from interface 2", "bonds_angstrom": {"C9": 1.786, "C40": 1.91, "C14": 1.912, "C13": 1.915}, "iao_charge": 1.04, "Si 2p shift, eV": {"HSE06": -1.01, "r²SCAN": -1.01, "PBEsol": -0.93}, "parts_of_PBEsol's_shift_eV": {"initial_state": -1.02, "final_state": 0.09}, "change_eV": {"HSE06": -1.0, "r²SCAN": -0.99, "PBEsol": -0.92}, "parts_of_PBEsol's_change_eV": {"initial_state": -0.88, "final_state": -0.04}, "size_check_eV": 0.0}], "near_atoms_angstrom": {"C9": [0.0, 0.0, 0.0], "Si22": [-0.42, -1.65, 0.53], "Si25": [1.64, 0.42, 0.58], "Si23": [-1.24, 1.19, 0.48], "C6": [0.93, -2.85, -0.04], "C38": [-1.31, 1.23, 2.42], "C37": [-0.44, -1.75, 2.46], "C40": [1.72, 0.47, 2.48], "C14": [2.15, 2.18, 0.03], "C7": [-2.97, 0.74, -0.28], "C5": [-2.1, -2.25, -0.13], "C13": [2.97, -0.84, 0.02], "C10": [-0.87, 2.97, -0.08], "O258": [1.27, -2.45, -1.42], "O249": [-1.16, 1.5, -2.5], "Si201": [2.55, -1.38, -1.7], "Si195": [-2.52, 0.66, -2.16]}, "PBEsol's initial-state changes of the near atoms' lines, with no hole, eV": {"C9 1s": -1.75, "Si22 2p": -0.88, "Si25 2p": -0.88, "Si23 2p": -0.86, "C6 1s": -0.59, "C38 1s": -0.59, "C37 1s": -0.58, "C40 1s": -0.6, "C14 1s": -0.56, "C7 1s": -0.55, "C5 1s": -0.55, "C13 1s": -0.57, "C10 1s": -0.54, "O258 1s": -0.58, "O249 1s": -0.69, "Si201 2p": -0.5, "Si195 2p": -0.57}}], "agreement_of_the_functionals_on_the_changes": {"margin": 0.1, "all methods": {"on_each_atom's_sign": {"agree": 2, "disagree": 0, "too_close_to_tell": 1}, "on_each_pair's_order": {"agree": 3, "disagree": 0}}, "r²SCAN against HSE06": {"on_each_atom's_sign": {"agree": 2, "disagree": 0, "too_close_to_tell": 1}, "on_each_pair's_order": {"agree": 3, "disagree": 0}, "mean_difference": 0.0, "mean_absolute_difference_as_percent_of_the_mean_size": 1.2, "mean_absolute_difference_in_changes_between_atoms_as_percent_of_their_mean_size": 1.3}, "PBEsol against HSE06": {"on_each_atom's_sign": {"agree": 2, "disagree": 0, "too_close_to_tell": 1}, "on_each_pair's_order": {"agree": 3, "disagree": 0}, "mean_difference": 0.0667, "mean_absolute_difference_as_percent_of_the_mean_size": 11.1, "mean_absolute_difference_in_changes_between_atoms_as_percent_of_their_mean_size": 12.6}}, "median minutes for one hole on 32 CPUs, with each functional starting from the last one's orbitals": {"PBEsol": 2.7, "r²SCAN": 3.7, "HSE06": 18.2}, "run_times": ["single points of the ground state in VASP, in PBEsol, then r²SCAN, then HSE06, 3 runs (281 to 282 atoms): 1,246 to 3,315 s each on 32 vCPUs (AMD EPYC, Intel Xeon).", "single points with a core hole in VASP, in PBEsol, then r²SCAN, then HSE06, 10 runs (281 to 282 atoms): 1,080 to 2,622 s each on 32 vCPUs (AMD EPYC, Intel Xeon).", "single points with a core hole in VASP, in PBEsol, then r²SCAN (281 atoms): 1,191 s on 32 vCPUs (AMD EPYC)."]}